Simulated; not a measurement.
{"formula": "U2Ta6O19", "space_group": "Cmcm", "property": "magnetic ground state among collinear orders", "method": {"name": "r²SCAN+U (U = 1 eV on uranium)", "program": "dft", "known_error": "On oxides and halides of Ce and uranium we have tested it on only two measured magnets, which are too few to give its error."}, "notes": ["The moments are spins alone, and a site's is that within a sphere whose radius is about 0.4 of its atom's shortest bond.", "A label such as O2 counts that element's sites, in the structure's order.", "The values with spin–orbit coupling rest on a further run, with no atom moved and the spins started along c. All the others leave it out. A small change in an actinide's spin doesn't show that the coupling matters little.", "The moments on uranium are the spins alone, without the orbital moment, which opposes the spin and is usually as large or larger. The real moments on uranium, and their order, may be quite different, or they may vanish.", "In our tests on UO₂, CeO₂ and CeF₃, the gap in r²SCAN+U was about 1 to 3 eV too narrow (against the measured gaps in Chen and Kaltsoyannis, J. Phys. Chem. C 126, 11426, 2022; Lukens et al., Chemical Science, 2023; and Itoh et al., Journal of Luminescence, 2009).", "With spin–orbit coupling a gap in r²SCAN+U is usually too narrow, so it needn't be nearer the real one than the gap without."], "caution": "Some of these results are doubtful; see the notes after them.", "values": {"magnetic_order": "ferromagnetic", "kind_of_order_is_decided_in_this_method": false, "net_moment_μB_per_formula_unit": 4.0, "magnetisation_T": 0.13, "site_moments_μB": {"U": 1.67, "O2": -0.03}, "with_spin_orbit": {"sizes_of_spin_moments_μB": {"U": 1.57}, "net_spin_moment_μB_per_formula_unit": 3.78}, "without_it_on_the_same_k_points": {"sizes_of_spin_moments_μB": {"U": 1.67}, "net_spin_moment_μB_per_formula_unit": 4.0}, "list_of_orders": [{"order": "spins opposed in none of the U–U pairs at 3.59 Å, none at 3.69 Å and all at 9.97 Å", "energy_meV_per_magnetic_atom": 0.0}, {"order": "spins opposed in none of the U–U pairs at 3.59 Å, none at 3.69 Å and half at 9.97 Å", "energy_meV_per_magnetic_atom": 0.0}, {"order": "parallel spins", "energy_meV_per_magnetic_atom": 0}, {"order": "spins opposed in none of the U–U pairs at 3.59 Å, half at 3.69 Å and half at 9.97 Å", "energy_meV_per_magnetic_atom": 2.1}, {"order": "spins opposed in all of the U–U pairs at 3.59 Å, none at 3.69 Å and all at 9.97 Å", "energy_meV_per_magnetic_atom": 2.3}]}, "structure": {"cell": {"a": 10.651, "b": 6.525, "c": 19.944}, "sites": [["U", "8e", 0.1686, 0, 0], ["Ta", "8f", 0, 0.1682, 0.1558], ["Ta", "16h", 0.1804, 0.3219, 0.6555], ["O", "4c", 0, 0.1114, 0.25], ["O", "8f", 0, 0.1319, 0.0539], ["O", "8f", 0, 0.297, 0.6582], ["O", "8g", 0.2067, 0.6956, 0.25], ["O", "16h", 0.131, 0.3731, 0.1546], ["O", "16h", 0.1592, 0.0066, 0.6446], ["O", "16h", 0.1923, 0.3091, 0.5562]], "relaxed_in": "r²SCAN+U (U = 1 eV on uranium)", "starting_structure": "a measured one from the Crystallography Open Database"}, "ground_state": {"method": "r²SCAN+U", "program": "dft", "energy_above_hull_meV_per_atom": 0}, "notes_on_the_results": {"notes": ["By their coarse meshes of k-points, the list's energies can be several meV off.", "The crystal's relaxation began in space group P6_3/mcm with 54 atoms in the primitive cell, and didn't keep that symmetry.", "One structure of this formula that might lie lower, U₂Ta₆O₁₉ (from the Materials Project, space group P6_3/mcm, with 54 atoms in its primitive cell), went uncalculated, so the energy above the hull may be too low.", "The magnetic order is undecided, since the lowest states are too close to rank with confidence. One of them has opposed spins and no net moment, and the values are for another.", "This is the lowest state found from 20 collinear starts. The list's distances and energies, per U, are from rougher runs with fewer k-points, on the structure relaxed from parallel spins. With the full k-points, and relaxed only where that promised a gain, the best other state lies within 0.1 meV per U of it. In the rougher runs, an opposed order at +2.3 meV per U has a gap in r²SCAN+U that is 0.10 eV wider than parallel spins'. The list leaves out further states, from +2.2 up.", "The electrons with a U may settle in several states, and this is the lowest that a search found in this cell. The orbitals with a U have less symmetry than the starting structure, and the atoms were free to follow. An order of f orbitals can distort a crystal far more here than it really does.", "The ground state's band edges weren't searched for again with spin–orbit coupling, so its gap with that may be too wide."]}}